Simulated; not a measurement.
{"formula": "MgNi6Si6", "space_group": "P6/mmm", "property": "surface energy and work function", "of": {"face": "(1 0 -1 0)", "terminations": ["2 Si, with 4 Ni at 0.70 Å beneath it as cut", "MgNi2Si2, with 2 Si at 1.40 Å beneath it as cut"]}, "method": {"name": "r²SCAN on a slab", "program": "dft", "known_error": "In our r²SCAN tests, work functions were 0.2 eV too low on average and up to 0.7 (37 faces of 16 crystals), and five elements' mean surface energies within 21% of measurement; compounds' are untested."}, "notes": ["The slab has no spin, so any moment that Ni would take up at the face is left out.", "The surface stress is rough: in our test on one face of a metal, it went from 0.8 to 1.9 N/m with the mesh and the thickness.", "The cut breaks 21.7 Ni–Si (2.36 to 2.53 Å), 10.8 Mg–Ni (3.08 Å), 10.8 Ni–Ni (2.43 Å) and 8.1 Mg–Si (2.80 Å) bonds per nm², for the two new faces together.", "The slab's two sides differ, so its energy and stress are their means, and any pair of numbers is in the order of the terminations.", "The slab is bare and stoichiometric. A learned potential (PET-OMat) chose its cut and starting positions, from which r²SCAN relaxed it, with its middle held. A reconstruction may have been missed, and no other thickness was tried."], "structure": {"cell": {"a": 4.856, "c": 7.593}, "sites": [["Mg", "1a", 0, 0, 0], ["Ni", "6i", 0.5, 0, 0.2505], ["Si", "2c", "1/3", "2/3", 0], ["Si", "2d", "1/3", "2/3", 0.5], ["Si", "2e", 0, 0, 0.3462]], "relaxed_in": "r²SCAN", "starting_structure": "a calculated one from the Materials Project", "slab": {"atoms": 39, "thickness_A": 12.6, "surface_cell": {"a": 4.86, "b": 7.59, "gamma": 90.0}}}, "values": {"mean_surface_energy_J_per_m2": 1.4, "work_function_eV": [4.65, 4.12], "mean_tensile_surface_stress_averaged_over_directions_N_per_m": 2.6, "outer_atoms_move_out_from_slab_middle_A": [{"Si": {"least": -0.31, "greatest": -0.08}}, {"Ni": -0.01, "Mg": 0.4, "Si": -0.12}]}, "ground_state": {"method": "r²SCAN", "program": "dft", "energy_above_hull_meV_per_atom": 65, "magnetic_order": "none"}, "run_times": {"this_property": ["The learned potential PET-OMat, first guess at the structure, which DFT may not use (13 atoms): 7 s on 4 vCPUs (AMD EPYC).", "The learned potential PET-OMat, screening and relaxations of candidate slabs, 4 runs (at most 112 atoms): from 76 s (1 face) to 5.3 min (12 faces) on 16 vCPUs (AMD EPYC), summing to 11 min.", "r²SCAN relaxation in a fixed cell, 4 runs (cell with vacuum): from 19 s (26 atoms, 64 k-points, 5 steps) to 2.1 min (78 atoms, 16 k-points, 5 steps) on 16 vCPUs (AMD EPYC), summing to 4.3 min.", "r²SCAN single point, 8 runs: from 8 s (13 atoms, 1,296 k-points) to 2.0 min (78 atoms, 36 k-points, cell with vacuum) on 16 vCPUs (AMD EPYC), summing to 6.3 min.", "Together these used 5.9 vCPU-hours.", "These runs were for 4 cuts of its faces together."]}}